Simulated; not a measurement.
{"formula": "Rh2IrPt9", "space_group": "P4/mmm", "property": "relaxed structure and formation energy", "method": {"name": "r²SCAN", "program": "dft", "known_error": "On alloys and other crystals with few anions or none in our tests, it missed measured formation enthalpies by 0.05 eV per atom and volumes by 1.5% on average. Its competing phases and elements may have used any of our builds. Put on one zero, their energies agreed within 0.13 meV per atom in nine of ten, but about one magnetic run in fifty ended in another state."}, "notes": ["A learned potential took the relaxation's first steps, and DFT finished it. No distortion of lower symmetry was looked for, except any that an order of spins or orbitals brings, so the crystal may be unstable against one.", "The values with spin–orbit coupling rest on a further run, with no atom moved and the spins started along c. All the others leave it out.", "The hull is built from a list of measured and predicted phases of these elements, in the same method. Most of those were relaxed by a learned potential and then loosely by DFT, which in a few left the potential's cell as it was.", "In our tests the cohesive energies of 22 transition metals missed by 0.4 eV per atom on average, and a compound carries its elements' errors in proportion.", "The states at the Fermi level are averaged over about 0.1 eV.", "A label such as Pt1 counts that element's sites, in the structure's order.", "The formation energy is relative to fcc Rh, fcc Ir and fcc Pt.", "Our list of phases has no other structure of this formula, so none was compared.", "The magnetic orders were compared without spin–orbit coupling, which is strong on Rh, and can change which is lowest."], "caution": "Some of these results are doubtful; see the notes after them.", "structure": {"cell": {"a": 3.907, "c": 11.747}, "sites": [["Rh", "2g", 0, 0, 0.3327], ["Ir", "1a", 0, 0, 0], ["Pt", "1c", 0.5, 0.5, 0], ["Pt", "2e", 0, 0.5, 0.5], ["Pt", "2h", 0.5, 0.5, 0.3342], ["Pt", "4i", 0, 0.5, 0.1666]], "relaxed_in": "r²SCAN", "before_relaxation": {"source": "a calculated one from the Alexandria database", "space_group": "P4/mmm", "cell": {"a": 3.942, "c": 11.828}, "sites": [["Rh", "2g", 0, 0, 0.333], ["Ir", "1a", 0, 0, 0], ["Pt", "1c", 0.5, 0.5, 0], ["Pt", "2e", 0, 0.5, 0.5], ["Pt", "2h", 0.5, 0.5, 0.334], ["Pt", "4i", 0, 0.5, 0.1664]]}}, "values": {"formation_energy_eV_per_atom": 0.021, "energy_above_hull_meV_per_atom": 38, "cohesive_energy_eV_per_atom": 5.74, "band_gap_eV": 0.0, "states_at_fermi_level_per_eV_per_atom": 1.68, "unenhanced_sommerfeld_coefficient_mJ_per_K2_per_mol_of_atoms": 3.96, "density_g_per_cm3": 19.94, "volume_Å3_per_atom": 14.94, "magnetic_order": "ferromagnetic", "kind_of_order_is_decided_in_this_method": false, "net_moment_μB_per_formula_unit": 1.75, "formation_energy_with_spin_orbit_eV_per_atom": 0.014, "band_gap_with_spin_orbit_eV": 0.0, "dimensions_of_bonding": 3, "is_polar": false, "nearest_neighbours_Å": {"Ir–Pt": 2.76, "Pt–Pt": 2.76, "Rh–Pt": 2.76}, "neighbours": {"Rh": "12 Pt (8 at 2.76 and 4 at 2.77 Å) [cuboctahedron]", "Ir": "12 Pt (4 at 2.76 and 8 at 2.77 Å) [cuboctahedron]", "Pt1": "4 Ir at 2.76 Å and 8 Pt at 2.77 Å [cuboctahedron]", "Pt2": "8 Pt at 2.76 Å and 4 Rh at 2.77 Å [cuboctahedron]", "Pt3": "8 Pt (4 at 2.76 and 4 at 2.77 Å) and 4 Rh at 2.76 Å [cuboctahedron]", "Pt4": "2 Rh at 2.76 Å, 8 Pt (4 at 2.76 and 4 at 2.77 Å) and 2 Ir at 2.77 Å [cuboctahedron]"}, "shortest_distances_of_other_pairs_Å": {"Rh–Rh": 3.91, "Ir–Ir": 3.91, "Rh–Ir": 3.91}, "lowest_mixture_of_other_formulas": [{"formula": "RhPt4", "space_group": "I4/m", "share_of_atoms": 0.781, "formation_energy_eV_per_atom": -0.02, "structure_is_from": "Alexandria"}, {"formula": "Pt", "share_of_atoms": 0.125}, {"formula": "RhIr8", "space_group": "I4/mmm", "share_of_atoms": 0.094, "formation_energy_eV_per_atom": -0.012, "structure_is_from": "Alexandria"}], "energy_above_that_mixture_meV_per_atom": 38}, "notes_on_the_results": {"notes": ["Another state ties with parallel spins, which are shown by convention.", "The magnetic order is undecided, since the lowest states are too close to rank with confidence. DFT often gives a metal weak moments that the real one lacks, so this one's may not be real.", "Its states at the Fermi level have no value with spin–orbit coupling, since the ground state and the further runs with it and without it don't all have the same net moment, which may or may not be the coupling's doing.", "Spin–orbit coupling takes its largest spin moment from 0.56 to 0.32 μB."]}, "run_times": {"relaxation_and_ground_state": ["The learned potential PET-MAD, first guess at the structure, which DFT may not use (12 atoms): 10 s on 4 vCPUs (AMD EPYC).", "r²SCAN single point, 12 runs (12 atoms): from 16 s (256 k-points, light settings) to 2.0 min (256 k-points, spin-polarised, light settings) on 4 vCPUs, summing to 9.5 min.", "r²SCAN single point, 18 runs (spin-polarised): from 12 s (12 atoms, 256 k-points, light settings) to 91 s (24 atoms, 324 k-points) on 16 vCPUs, summing to 9.6 min.", "r²SCAN relaxation, 4 runs (spin-polarised): from 16 s (12 atoms, 196 k-points, 4 steps) to 2.0 min (24 atoms, 324 k-points, 4 steps) on 16 vCPUs (AMD EPYC), summing to 3.1 min.", "r²SCAN single point, 11 runs (spin-polarised, light settings): from 70 s to 2.9 min (both of those: 24 atoms, 128 k-points) on 16 vCPUs, summing to 24 min.", "r²SCAN single point with band energies (12 atoms, 648 k-points, bands at 126 k-points, spin-polarised): 33 s on 16 vCPUs (AMD EPYC).", "r²SCAN single point with density of states (12 atoms, 128 k-points, 1,024-point k-mesh for the density of states, spin-polarised): 24 s on 16 vCPUs (AMD EPYC).", "r²SCAN+SOC single point with density of states (12 atoms, 128 k-points, 1,024-point k-mesh for the density of states): 45 s on 16 vCPUs (AMD EPYC).", "Together these used 11 vCPU-hours."]}}